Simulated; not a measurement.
{"formula": "Sc2(CN2)3", "space_group": "R-3c", "property": "point defect", "of": {"defect": "Zr on Sc's site"}, "method": {"name": "r²SCAN supercell at one k-point, searched from several starting structures in PBEsol, corrected for its size, and set against HSE06's band edges", "program": "VASP 6.6.1, with our DFT code for the band edges and the permittivity, and pydefect 0.10.1 for the correction"}, "notes": ["Charges from +1 to −3 were calculated, in a supercell of 66 atoms whose images lie 10.2 Å apart. There, at one mean-value k-point, away from Γ, VASP relaxed 21 defect structures with PBEsol, and then, with r²SCAN, the best at each charge that the defect held. A relaxation stops, often at its first step in the second functional, once it is predicted to gain under 4 meV more in the first or 8 meV in the second, and that gain is counted. One that runs out of steps may have up to 50 meV left. The size correction (after Kumagai and Oba) uses a static permittivity of 7.6 to 18.4 by axis.", "Where Zr has a partly filled d or f shell, its levels are less sure, since r²SCAN misplaces such a shell.", "The remaining notes are on the crystal's structure and ground state.", "The gap in r²SCAN is typically 20 to 30% too narrow, by our tests."], "caution": "Some of these results are doubtful; see the notes after them.", "values": {"host_band_gap_eV": 4.67, "stable_charges": [1, -1, -2], "further_charges_may_be_stable": true, "transition_levels": [{"charges": "+1/-1", "above_valence_band_eV": 3.65, "below_conduction_band_eV": 1.01}, {"charges": "-1/-2", "above_valence_band_eV": 4.28, "below_conduction_band_eV": 0.39}], "formation_energy_with_fermi_level_at_valence_band_top_eV": {"+1": -1.85, "0": 1.89, "-1": 5.46, "-2": 9.73}, "formation_energy_with_fermi_level_in_mid_gap_eV": 0.48, "growth_for_these_energies": {"chemical_potentials_from_elements_at_0_K_eV": {"Zr": -4.15, "Sc": -4.16}, "in_equilibrium_with": ["elemental C", "solid ScN from the Materials Project", "solid Sc₅ZrN₆ from Alexandria"]}, "unpaired_electrons": {"+1": 0, "-1": 0, "-2": 1}, "capture_of_a_carrier": {"charge_before": -1, "captures": "hole", "zero_phonon_line_eV": 3.57, "relaxation_energy_eV": 1.37, "mean_phonon_energy_meV": 79, "huang_rhys_factor": null, "classical_barrier_to_nonradiative_capture_eV": 0.88, "emission_peak_if_radiative_eV": 2.2, "emission_width_at_300_K_eV": 0.81}}, "structure": {"cell": {"a": 5.958, "c": 28.96}, "sites": [["Sc", "12c", 0, 0, 0.1649], ["C", "18e", 0.3026, 0, 0.25], ["N", "36f", 0.0011, 0.4021, 0.957]], "relaxed_in": "r²SCAN", "starting_structure": "a calculated one from the Materials Project"}, "ground_state": {"method": "r²SCAN", "program": "our DFT code", "energy_above_hull_meV_per_atom": 0, "magnetic_order": "none"}, "notes_on_the_results": {"notes": ["Aligned by the mean electrostatic potential, HSE06's valence-band top lies 0.46 eV below r²SCAN's, and its conduction-band bottom 0.50 eV above r²SCAN's, whose gap is 3.71 eV with the supercell's settings. Unless it is said below, a deep level stays put while those edges move, so its depth changes by that edge's shift.", "The level (+1/−1) takes more than one electron at once, but there the charge 0 lies 0.08 eV higher, so near that a negative U isn't shown.", "At a charge of +1, it has 6 N at 2.16 to 2.21 Å, where Sc had 6 N at 2.18 to 2.23 Å. At a charge of −1, it has 6 N at 2.16 to 2.43 Å and 1 C at 2.27 Å, where Sc had 6 N at 2.18 to 2.23 Å, and lies 0.4 Å off the site. At a charge of −2, with one unpaired electron and 41% of the atoms' spin on one Zr, it has 6 N at 2.17 to 2.49 Å and 1 C at 2.24 Å, where Sc had 6 N at 2.18 to 2.23 Å, and lies 0.4 Å off the site.", "By these energies the crystal can't form from N₂ at 1000 K and 1 bar (−1.03 eV for N), so the growth that needs the least of that gas is taken, whether or not it is the best.", "At a charge of −1 the defect can capture a hole from the valence-band top, which frees 3.57 eV. The atoms then move, by 5.2 amu^½ Å in mass-weighted distance, and give 1.37 eV to phonons, so the emission peaks at 2.20 eV. Of that relaxation, 0.25 eV is the correction for the cell's size, mostly for the ions' polarisation beyond it. The motion and its forces are only those within the cell. By the forces that set off that motion, the phonons' mean energy is 79 meV, and so the Huang–Rhys factor is 17. That makes the band 0.78 eV wide at half its height in the cold, and 0.81 eV at 300 K. The two states' parabolas cross 0.88 eV up, which is the classical barrier to capture without light. Any error in HSE06's gap passes into these energies. This capture is at the level (0/−1), 3.57 eV above the valence-band top and 1.10 eV below the conduction-band bottom. That isn't among the levels above, since the state at a charge of 0 misses being stable by 0.08 eV where it comes nearest. In that state, with one unpaired electron and 45% of the atoms' spin on one Zr, it has 6 N at 2.18 to 2.24 Å, where Sc had 6 N at 2.18 to 2.23 Å. Stiff modes rule the phonons' mean energy, and far softer ones the atoms' motion, so that Huang–Rhys factor can't be trusted. This isn't the light of a transition within Zr's own d or f shells, which wasn't calculated. The hole is taken from its band's edge, though by this method it first traps itself in this crystal, by 0.42 eV, which would lower the zero-phonon line by as much. In our tests in GaN, this method's emission peaks were 0.15 to 0.9 eV too low.", "These numbers aren't settled, and are only for information. With the Fermi level at the valence-band top, the formation energy came out at 14.41 eV at a charge of −3.", "With the Fermi level less than 1.85 eV above the valence-band top its energy is below zero, so it would form until it had pushed the Fermi level back.", "The level (−1/−2) lies inside r²SCAN's own conduction band, and would leave the gap if it moved with that edge to HSE06's. Each charge's spin was chosen at a k-point that splits degenerate levels, and in PBEsol unless another came close there, so a higher one may be the true one. Only the nearest neighbours are listed, so longer bonds may be left out. HSE06 often makes so wide a gap too narrow, by a few tenths of an eV or, in the widest, by over 2 eV, so levels may lie further from one edge or both than is given, and one just inside the true gap may be missed. The edges' error also passes into the formation energies of charged states, and of those with a shallow or localised carrier."], "on_the_method": {"known_error": "Twenty donors' levels were 0.15 eV from measured ones on average, but the seven deeper than 0.1 eV were 0.4 off and the worst 1.4; formation energies were 0.5 eV off for Schottky and Frenkel pairs, nearly all in halides, and a like calculation of neutral oxygen vacancies was 0.8 eV off."}}, "run_times": {"this_property": ["Our DFT code, r²SCAN single point (22 atoms, 32 k-points): 6 s on 4 vCPUs (AMD EPYC 9R45).", "Our DFT code, HSE06 single point with band energies (22 atoms, 25 k-points, bands at 6 k-points): 93 s on 16 vCPUs (AMD EPYC).", "Our DFT code, r²SCAN single point with band energies (22 atoms, 64 k-points, bands at 4 k-points): 9 s on 4 vCPUs (AMD EPYC).", "Our DFT code, r²SCAN DFPT Γ-point phonons, permittivity and Born charges with their ground state (22 atoms, 32 k-points, further k-points of its own for the field's response): 82 s on 4 vCPUs (Intel Xeon 6975P-C).", "pydefect, finite-size charge corrections, 23 runs: 2 to 4 s each on 4 vCPUs (AMD EPYC), summing to 67 s.", "Its runs, timed or not, include those on the perfect crystal, and any on an element, but not those behind its hull of competing phases."]}}